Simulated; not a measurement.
{"formula": "MgGa2SnAs4", "space_group": "I-42m", "property": "point defect", "of": {"defect": "Zn on Ga's site"}, "method": {"name": "HSE06 supercell at one k-point, with the atoms held where r²SCAN+rVV10 left them after a search in PBEsol, and corrected for its size", "program": "VASP 6.6.1, with our DFT code for the band gap and the permittivities, and pydefect 0.10.1 for the correction", "known_error": "Only two deep acceptors' levels were checked, which were 0.06 and 0.13 eV deeper than measured."}, "notes": ["Charges from +1 to −1 were calculated, in a supercell of 48 atoms whose images lie 10.9 Å apart. There, at one mean-value k-point, away from Γ, VASP relaxed eight defect structures with PBEsol, and then, with r²SCAN+rVV10, the best at each charge that the defect held. A relaxation stops, often at its first step in the second functional, once it is predicted to gain under 4 meV more in the first or 8 meV in the second, and that gain is counted. One that runs out of steps may have up to 50 meV left. The size correction (after Kumagai and Oba) uses a static permittivity of 13.2 to 13.4 by axis.", "Only the nearest neighbours are listed, so longer bonds may be left out.", "A shallow level's depth isn't the hybrid's own, since the model takes its mass and permittivity from the study in r²SCAN.", "The remaining notes are on the crystal's structure and ground state.", "With spin–orbit coupling a gap in r²SCAN+rVV10 is usually too narrow, so it needn't be nearer the real one than the gap without."], "caution": "The crystal's structure or ground state is in some doubt; see the notes after the results.", "structure": {"cell": {"a": 5.819, "c": 11.735}, "sites": [["Mg", "2a", 0, 0, 0], ["Ga", "4d", 0, 0.5, 0.25], ["Sn", "2b", 0, 0, 0.5], ["As", "8i", 0.2471, 0.2471, 0.1333]], "relaxed_in": "r²SCAN+rVV10", "starting_structure": "a calculated one from the Alexandria database"}, "values": {"host_band_gap_eV": 1.17, "stable_charges": [0, -1], "transition_levels": [{"charges": "0/-1", "above_valence_band_eV": 0.03, "below_conduction_band_eV": 1.14, "kind": "shallow acceptor"}]}, "ground_state": {"method": "r²SCAN+rVV10", "program": "our DFT code", "energy_above_hull_meV_per_atom": 24, "magnetic_order": "none"}, "notes_on_the_results": {"notes": ["VASP then ran HSE06 on two of the defect's structures and on the perfect cell, with the atoms held. Those are the states that were stable in r²SCAN or might become so, and the hybrid hasn't tested any other charge. The valence-band top is the perfect cell's highest level, moved by r²SCAN's step from its k-point to the true top, and the gap of 1.2 eV is HSE06's by our DFT code. These values leave out spin–orbit coupling, which narrows the ground state's gap by 0.10 eV.", "As the Fermi level rises through the gap, the defect's charge goes from 0 to −1. (0/−1) is shallow: no deeper state of its hole was found, and a hydrogen-like model with a calculated band mass of 0.36 free-electron masses binds it by roughly 0.028 eV. No positive state was found to be stable in the gap.", "Counting from the valence-band top, the study from r²SCAN+rVV10's energies, in the same gap, has (0/−1) shallow, about 0.028 eV from the valence-band top by a hydrogen-like model.", "At a charge of −1, it has 4 As at 2.46 Å, where Ga had 4 As at 2.47 Å.", "The remaining notes are on the crystal's structure and ground state.", "At its size, the gap in r²SCAN+rVV10 is typically 20 to 40% too narrow, by our tests, and can be under half the real one."]}, "run_times": {"this_property": ["Our DFT code, r²SCAN single point, 2 runs (8 atoms): 5 s (75 k-points) and 13 s (200 k-points) on 4 vCPUs (Intel Xeon).", "Our DFT code, r²SCAN single point with band energies, 3 runs (8 atoms): from 6 s (5×5×5 k-mesh, bands at 4 k-points) to 12 s (147 k-points, bands at 70 k-points) on 4 vCPUs, summing to 28 s.", "Our DFT code, HSE06 single point with band energies (8 atoms, 75 k-points, bands at 1 k-point): 58 s on 16 vCPUs (Intel Xeon).", "Our DFT code, r²SCAN DFPT Γ-point phonons, permittivity and Born charges with their ground state (8 atoms, 147 k-points, further k-points of its own for the field's response): 62 s on 16 vCPUs (AMD EPYC).", "pydefect, finite-size charge corrections, 9 runs: 2 to 8 s each on 4 vCPUs, summing to 41 s.", "Its runs, timed or not, include those on the perfect crystal, and the semilocal search for the defect's structures."]}}